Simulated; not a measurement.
{"formula": "Sn2Se3S", "space_group": "P-1", "property": "surface energy and band edges", "of": {"face": "(1 0 -1)", "termination": "2 Se (out of Sn2Se3), with Sn2Se (out of Sn2Se3) at 1.92 Å and S at 2.04 Å beneath it as cut"}, "method": {"name": "r²SCAN+rVV10 on a slab, with HSE06 for the band edges that are marked so", "program": "dft", "known_error": "In our tests on ten faces, ionisation energies were on average 0.4 eV off in HSE06 and 0.8 in r²SCAN, and up to 1.1 and 1.7 too low (MgO), and seven faces' affinities 0.3 and 0.4 eV off on average, and up to 0.9 and 1.2; the surface energy is untested."}, "notes": ["Layers, chains or molecules can stay where the learned potential left them, with forces under the limit, so the outer atoms' moves are unsure.", "The cut isn't flat, but goes round some atoms.", "The cut breaks 4.9 Sn–Se (2.70 to 2.71 Å) bonds per nm², for the two new faces together.", "The slab is bare and stoichiometric. A learned potential (PET-OMat) chose its cut and starting positions, from which r²SCAN+rVV10 relaxed it, with its middle held. A reconstruction may have been missed.", "The values leave out spin–orbit coupling."], "caution": "Some of these results are doubtful; see the notes after them.", "structure": {"cell": {"a": 6.661, "b": 7.566, "c": 7.566, "alpha": 60.01, "beta": 73.25, "gamma": 89.72}, "sites": [["Sn", "2i", 0.0006, 0.0001, 0.2527], ["Sn", "2i", 0.001, 0.502, 0.7486], ["Se", "2i", 0.251, 0.8739, 0.9988], ["Se", "2i", 0.2525, 0.3744, 0.4983], ["Se", "2i", 0.2526, 0.3753, 0.9988], ["S", "2i", 0.2273, 0.8705, 0.5073]], "relaxed_in": "r²SCAN+rVV10", "starting_structure": "a calculated one from the Open Quantum Materials Database", "slab": {"atoms": 60, "thickness_A": 19.1, "surface_cell": {"a": 7.57, "b": 11.41, "gamma": 109.2}}}, "values": {"surface_energy_J_per_m2": 0.36, "ionisation_energy_eV": 6.65, "electron_affinity_eV": 5.94, "ionisation_energy_hse06_eV": 6.88, "electron_affinity_hse06_eV": 5.77, "gap_at_face_eV": 0.71, "tensile_surface_stress_averaged_over_directions_N_per_m": 0.5, "outer_atoms_move_out_from_slab_middle_A": {"Se": {"least": -0.5, "greatest": -0.28}}}, "ground_state": {"method": "r²SCAN+rVV10", "program": "dft", "energy_above_hull_meV_per_atom": 10, "magnetic_order": "none"}, "notes_on_the_results": {"notes": ["Relaxing moves Se atoms by up to 1.1 Å, so the values are of a face that has rearranged, and may no longer end as it was cut.", "Another cut of this face gives 0.37 J/m².", "The remaining notes are on the crystal's structure and ground state.", "At its size, the gap in r²SCAN+rVV10 is typically 20 to 40% too narrow, by our tests, and can be under half the real one."]}, "run_times": {"this_property": ["The learned potential PET-OMat, first guess at the structure, which DFT may not use (12 atoms): 14 s on 4 vCPUs (AMD EPYC).", "The learned potential PET-OMat, screening and relaxations of candidate slabs, 3 runs (at most 128 atoms): from 55 s (1 face) to 3.7 min (14 faces) on 16 vCPUs (AMD EPYC), summing to 6.0 min.", "r²SCAN+rVV10 relaxation in a fixed cell, 10 runs (cell with vacuum): from 19 s (24 atoms, 9 k-points, 4 steps) to 87 s (60 atoms, 6 k-points, 6 steps) on 16 vCPUs (AMD EPYC), summing to 9.3 min.", "r²SCAN+rVV10 single point, 18 runs: from 10 s (12 atoms, 96 k-points) to 74 s (60 atoms, 12 k-points, cell with vacuum) on 16 vCPUs (AMD EPYC), summing to 9.5 min.", "r²SCAN+rVV10 single point with band energies, 6 runs: from 8 s (12 atoms, 64 k-points, bands at 1 k-point) to 2.0 min (60 atoms, 12 k-points, bands at 17 k-points, cell with vacuum) on 16 vCPUs (AMD EPYC), summing to 8.5 min.", "r²SCAN+rVV10 single point with band energies (12 atoms, 48 k-points, bands at 1 k-point): 16 s on 4 vCPUs (AMD EPYC).", "HSE06 single point with band energies (12 atoms, 48 k-points, bands at 4 k-points): 35 s on 32 vCPUs (AMD EPYC).", "HSE06 single point, 5 runs (cell with vacuum): from 82 s (24 atoms, 9 k-points) to 3.4 min (36 atoms, 6 k-points) on 16 vCPUs (AMD EPYC), summing to 12 min.", "Together these used 12 vCPU-hours.", "These runs were for 5 cuts of its faces together."]}}